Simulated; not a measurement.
{"formula": "InMoO4", "space_group": "P-3m1", "property": "quasiparticle band gap", "method": {"name": "G₀W₀ from r²SCAN, without phonons or spin–orbit coupling, but for the values that name the coupling", "program": "dft", "known_error": "In our tests on 47 oxides of early transition metals, G₀W₀ from r²SCAN was nearly always too wide: by 0.3 eV on average against ten band gaps, and by 1.2 against 37 edges of absorption. With Ti, V or Cr that is probably partly because our basis is incomplete."}, "notes": ["For the gap with spin–orbit coupling, each band edge is moved as the coupling moves it in r²SCAN.", "Excitons absorb light below this gap: by some tens of meV in a covalent semiconductor, by up to several tenths of an eV in an oxide, and by 1 to 4 eV where molecular ions or separate groups, such as NO₂⁻ or VO₄³⁻, hold them.", "The DFT code gives the quasiparticle levels, and our own scripts extrapolate them in plane waves and k-points and interpolate them onto a denser mesh of k-points."], "caution": "The crystal's structure or ground state is in some doubt; see the notes after the results.", "structure": {"cell": {"a": 5.861, "c": 7.31}, "sites": [["In", "1a", 0, 0, 0], ["In", "1b", 0, 0, 0.5], ["Mo", "2d", "1/3", "2/3", 0.2462], ["O", "2d", "1/3", "2/3", 1.0111], ["O", "6i", 0.1665, 0.8335, 0.3221]], "relaxed_in": "r²SCAN+U (U = 2.7 eV on Mo)", "starting_structure": "a calculated one from the Open Quantum Materials Database"}, "values": {"band_gap_eV": 5.5, "gap_type": "indirect", "valence_top_at": "A", "conduction_bottom_at": "L", "least_direct_gap_eV": 5.66, "least_direct_gap_at": "L", "numerical_error_eV": 0.07, "quasiparticle_weight_at_valence_top": 0.79, "quasiparticle_weight_at_conduction_bottom": 0.78, "gap_between_the_same_states_in_r²SCAN_eV": 3.36, "gap_between_the_same_states_with_bare_exchange_eV": 11.3, "band_gap_with_spin_orbit_eV": 5.49, "least_direct_gap_with_spin_orbit_eV": 5.65}, "ground_state": {"method": "r²SCAN+U", "program": "dft", "energy_above_hull_meV_per_atom": 157, "band_gap_eV": 3.42, "magnetic_order": "none"}, "notes_on_the_results": {"notes": ["G₀W₀ starts from r²SCAN without the U, whose gap on this structure is 3.36 eV.", "On 36 k-points, with the screening and the empty bands cut off at 100 eV, G₀W₀'s gap is an unconverged 5.72 eV. Extrapolating the mesh, from 18 and 36 points, changes that by −0.01 eV. Extrapolating the basis, by runs with harder PAW files and cutoffs of up to 260 eV on a coarser mesh, and by a remainder that is fitted to higher cutoffs in small cells, changes it by −0.21 eV. An edge lies between the mesh's points, where the correction is interpolated. The numerical error is about ±0.07 eV, mostly from the basis.", "Spin–orbit coupling changes r²SCAN's gap by under 0.02 eV.", "The remaining notes are on the crystal's structure and ground state.", "Another structure of this formula, one from Alexandria in space group Cmmm, lies 149 meV per atom below the crystal."]}, "run_times": {"this_property": ["G₀W₀@r²SCAN quasiparticle energies with their ground state, 4 runs (12 atoms): from 11 s (2×2×2 k-mesh, 545 bands, 100 eV screening cutoff) to 42 s (2×2×2 k-mesh, 1,106 bands, 165 eV screening cutoff) on 4 vCPUs (AMD EPYC), summing to 1.7 min.", "G₀W₀@r²SCAN quasiparticle energies with their ground state, 2 runs (12 atoms): 12 s (36 k-points, 545 bands, 100 eV screening cutoff) and 43 s (2×2×2 k-mesh, 2,129 bands, 260 eV screening cutoff) on 16 vCPUs (AMD EPYC).", "r²SCAN+U single point with band energies, 2 runs (12 atoms, 240 k-points): 9 s (bands at 2 k-points) and 10 s (bands at 7 k-points) on 4 vCPUs (AMD EPYC).", "r²SCAN single point, 2 runs (12 atoms): 5 s (4×4×4 k-mesh) and 8 s (240 k-points) on 4 vCPUs (AMD EPYC).", "r²SCAN single point with band energies, 2 runs (12 atoms, 4×4×4 k-mesh): 9 s (bands at 22 k-points) and 12 s (bands at 40 k-points) on 4 vCPUs (AMD EPYC).", "r²SCAN+SOC single point with band energies (12 atoms, 4×4×4 k-mesh, with a search for the band edges over many further k-points): 10 s on 16 vCPUs (AMD EPYC).", "r²SCAN single point with band energies (12 atoms, 4×4×4 k-mesh, bands at 3 k-points): 10 s on 4 vCPUs (AMD EPYC).", "Together these used 28 vCPU-minutes."]}}